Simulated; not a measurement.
{"formula": "Ce5PuN6", "space_group": "C2/m", "property": "relaxed structure and formation energy", "method": {"name": "r²SCAN", "program": "dft", "known_error": "On compounds of Pa to Cm in our tests, with or without rVV10, it missed over 50 measured formation enthalpies by 0.07 to 0.08 eV per atom and 147 volumes by 2.2% on average."}, "notes": ["A learned potential took the relaxation's first steps, and DFT finished it. No distortion of lower symmetry was looked for, except any that an order of spins or orbitals brings, so the crystal may be unstable against one.", "The values with spin–orbit coupling rest on a further run, with no atom moved and the spins started along c. All the others leave it out. With Pa to Cm we haven't tested the coupling's effect on the formation energy against measurement, and it can differ much between functionals and between programs.", "The hull is built from a list of measured and predicted phases of these elements, in the same method. Most of those were relaxed by a learned potential and then loosely by DFT, which in a few left the potential's cell as it was.", "In our tests the cohesive energies of Th to Cm missed by up to 1 eV per atom.", "The density takes Pu's mass number as 244.", "The states at the Fermi level are averaged over about 0.1 eV.", "A label such as Ce1 counts that element's sites, in the structure's order.", "The formation energy is relative to fcc Ce, distorted δ-Pu (not its usual form, antiferromagnetic in r²SCAN, unlike the real metal) and N₂ molecules.", "Our list of phases has no other structure of this formula, so none was compared.", "r²SCAN leaves the 4f electron of trivalent Ce at the Fermi level, which can make an insulator a metal. A partly filled 4f shell has several states in r²SCAN, and a calculation can end in one that is up to 0.1 eV per atom above the lowest.", "A partly filled 5f shell has several states in r²SCAN, and a calculation can end in one that is up to 0.1 eV per atom above the lowest, with another gap and another ranking of the magnetic orders. In our tests, r²SCAN's volumes for metals with moments on plutonium ran from 6% too small to 10% too large.", "The moments on plutonium are the spins alone, without the orbital moment, which opposes the spin and is usually as large or larger. The real moments on plutonium, and their order, may be quite different, and in many such metals they vanish. With five 5f electrons plutonium's real moment is about 1 μB at most, and with six it is zero, so a larger spin here doesn't mean a larger real moment.", "Plutonium has no stable isotope, so this crystal is radioactive.", "DFT can miss strong correlation in the 5f bands of plutonium, so the real states at the Fermi level may be quite different.", "r²SCAN can give a metal moments that are too large, or that the real one lacks, and can choose the wrong order.", "The moment on Ce is the spin alone, without the orbital moment, which opposes the spin and is usually larger."], "caution": "Some of these results are doubtful; see the notes after them.", "structure": {"cell": {"a": 6.189, "b": 10.72, "c": 6.202, "beta": 109.42}, "sites": [["Ce", "2a", 0, 0, 0], ["Ce", "4g", 0, 0.3334, 0], ["Ce", "4h", 0, 0.1667, 0.5], ["Pu", "2d", 0, 0.5, 0.5], ["N", "4i", 0.2555, 0, 0.7499], ["N", "8j", 0.2466, 0.3361, 0.7482]], "relaxed_in": "r²SCAN", "before_relaxation": {"source": "a calculated one from the Alexandria database", "space_group": "C2/m", "cell": {"a": 6.164, "b": 10.677, "c": 6.165, "beta": 109.45}, "sites": [["Ce", "2a", 0, 0, 0], ["Ce", "4g", 0, 0.3332, 0], ["Ce", "4h", 0, 0.1666, 0.5], ["Pu", "2d", 0, 0.5, 0.5], ["N", "4i", 0.2538, 0, 0.7483], ["N", "8j", 0.2468, 0.3355, 0.7473]]}}, "values": {"formation_energy_eV_per_atom": -1.671, "energy_above_hull_meV_per_atom": 11, "cohesive_energy_eV_per_atom": 5.99, "band_gap_eV": 0.0, "states_at_fermi_level_per_eV_per_atom": 0.83, "unenhanced_sommerfeld_coefficient_mJ_per_K2_per_mol_of_atoms": 1.96, "density_g_per_cm3": 8.8, "volume_Å3_per_atom": 16.17, "magnetic_order": "antiferromagnetic", "kind_of_order_is_decided_in_this_method": false, "net_moment_μB_per_formula_unit": 0.0, "formation_energy_with_spin_orbit_eV_per_atom": -1.681, "band_gap_with_spin_orbit_eV": 0.0, "states_at_fermi_level_with_spin_orbit_per_eV_per_atom": 0.84, "dimensions_of_bonding": 3, "is_polar": false, "nearest_neighbours_Å": {"Pu–N": 2.49, "Ce–N": 2.51}, "neighbours": {"Ce1": "6 N (4 at 2.52 and 2 at 2.56 Å), 10 Ce (6 at 3.57 and 4 at 3.58 Å) and 2 Pu at 3.58 Å [CeN₆ octahedron]", "Ce2": "6 N (2 at 2.51, 2 at 2.52 and 2 at 2.56 Å), 10 Ce (6 at 3.57 and 4 at 3.58 Å) and 2 Pu at 3.58 Å [CeN₆ octahedron]", "Ce3": "6 N at 2.54 Å, 9 Ce (3 at 3.57 and 6 at 3.58 Å) and 3 Pu at 3.57 Å [CeN₆ octahedron]", "Pu": "6 N (4 at 2.49 and 2 at 2.50 Å) and 12 Ce (6 at 3.57 and 6 at 3.58 Å) [PuN₆ octahedron]", "N1": "1 Pu at 2.50 Å and 5 Ce (2 at 2.51, 2 at 2.54 and 1 at 2.56 Å)", "N2": "1 Pu at 2.49 Å and 5 Ce (2 at 2.52, 2 at 2.54 and 1 at 2.56 Å)"}, "lowest_mixture_of_other_formulas": [{"formula": "CeN", "space_group": "Fm-3m", "share_of_atoms": 0.667, "formation_energy_eV_per_atom": -1.7, "structure_is_from": "the Materials Project"}, {"formula": "CePuN2", "space_group": "R-3m", "share_of_atoms": 0.333, "formation_energy_eV_per_atom": -1.648, "structure_is_by_analogy": true}], "energy_above_that_mixture_meV_per_atom": 11}, "notes_on_the_results": {"notes": ["Through their 6 N, Ce1 and Ce2 each share edges with 10 Ce and 2 Pu, and corners with 4 Ce (Ce–N–Ce 178 to 179°) and 2 Pu. Through its 6 N, Ce3 shares edges with 9 Ce and 3 Pu, and corners with 6 Ce (Ce–N–Ce 178 to 179°). Through its 6 N, Pu shares edges with 12 Ce, and corners with 6 Ce.", "The relaxed crystal is itself among the listed phases, one from Alexandria.", "The magnetic order is undecided, since the lowest states are too close to rank with confidence.", "In its magnetic order, a distortion shifts atoms by up to 0.01 Å, which is averaged out in the structure that is given. Before that averaging, Pu has 6 N (3 at 2.48, 2 at 2.51 and 1 at 2.52 Å)."]}, "run_times": {"relaxation_and_ground_state": ["The learned potential PET-OMat, first guess at the structure, which DFT may not use (12 atoms): 12 s on 4 vCPUs (AMD EPYC).", "r²SCAN single point (12 atoms, 60 k-points, spin-polarised): 2.3 min on 4 vCPUs (Intel Xeon).", "r²SCAN single point, 39 runs (spin-polarised): from 46 s (12 atoms, 192 k-points, light settings) to 23 min (24 atoms, 96 k-points, light settings) on 16 vCPUs (Intel Xeon), summing to 3.2 h.", "r²SCAN relaxation, 4 runs (spin-polarised): from 8.6 min (12 atoms, 6×6×6 k-mesh, 9 steps) to 30 min (24 atoms, 256 k-points, 8 steps) on 16 vCPUs (Intel Xeon), summing to 65 min.", "r²SCAN single point with band energies (24 atoms, 256 k-points, bands at 180 k-points, spin-polarised): 14 min on 16 vCPUs (Intel Xeon).", "r²SCAN single point with density of states (24 atoms, 54 k-points, 432-point k-mesh for the density of states, spin-polarised): 2.5 min on 16 vCPUs (Intel Xeon).", "r²SCAN+SOC single point with density of states (24 atoms, 54 k-points, 432-point k-mesh for the density of states): 29 min on 16 vCPUs (Intel Xeon).", "Together these used 82 vCPU-hours."]}}